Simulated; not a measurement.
{"material": "amorphous Si₅₂Al₂₈Ge₂₀ oxide", "nominal_atomic_percent": {"Al": 9.79, "Ge": 6.99, "O": 65.03, "Si": 18.18}, "how_its_cells_were_made": "The learned potential PET-MAD-S 1.6 cooled 6 melts of about 101 atoms (starting temperature 4200 to 4400 K) at 92 to 97 K/ps, with its pressure corrected to DFT's, to 45% of their starting temperature, and then to 300 K in a few ps. VASP, in r²SCAN+rVV10 without spin, then relaxed each glass's atoms and volume at 0 K. Springs kept the hot anions from pairing. So fast a quench leaves more disorder than a real glass has, and the composition may really crystallise or unmix.", "cells": 6, "density": {"method": "The volume that VASP's r²SCAN+rVV10 gave after the learned potential's quench.", "known_error": "It was 4% from the measured density (root mean square) in 45 oxide glasses and dense films.", "g_per_cm3": 2.68}, "thermal_conductivity": {"method": "Calculated by the harmonic theory of Allen and Feldman, in r²SCAN+rVV10 without spin, by our plane-wave PAW DFT code. That relaxed each cell's atoms again at its volume, to 0.003 eV/Å, and found its force constants by perturbation theory, at 500 eV and Γ. They were interpolated to 4×4×4 wavevectors, with the long-ranged forces of the Born charges. A mode's diffusivity sums its couplings to the others by the heat flux, and we gave that sum's delta function a Gaussian's standard deviation of 1.4 meV, which is four spacings of the lower half of the modes. The modes have Bose–Einstein statistics, and the structure is frozen at every temperature. Anharmonicity, the long free paths of sound waves, any electrons' heat and a film's interfaces are left out.", "known_error": "It usually reads low, and it failed its check on films. For about 55 bulk oxide glasses at room temperature, it gave a median 0.8 of the measured value, and 0.65 to 1.1 for eight in ten. About a quarter of those were measured as diffusivities, which we multiplied by our own heat capacities. For 19 oxide and nitride films the median was 0.8 too, but that range was 0.5 to 1.6, and it predicted the changes between one laboratory's films no better than assuming none. In–Zn and In–Ga–Zn oxides read 0.45 to 0.75, and no oxide of Hf or Zr could be checked. Other temperatures are nearly unchecked, and the cold values can be much lower still, as Si₃N₄'s was at 100 K.", "numerical_tests": "In tests on three to fourteen oxide cells each, other k-points, a higher cutoff or HSE06 moved the value at 300 K by under 2%. Twice the atoms moved Al₂O₃'s by 2%, and SiO₂'s by −1 ± 8%. VASP's force constants, with our own sum, agreed within 3% in two cells.", "at_300_k_w_per_m_k": 0.795, "its_standard_error_over_the_cells": 0.008, "by_cell_at_300_k_w_per_m_k": {"1": 0.817, "2": 0.769, "3": 0.782, "4": 0.811, "5": 0.81, "6": 0.778}, "thermal_diffusivity_at_300_k_mm2_per_s": 0.44, "by_temperature_w_per_m_k": {"100 K": 0.419, "150 K": 0.569, "200 K": 0.67, "250 K": 0.742, "300 K": 0.795, "400 K": 0.867, "500 K": 0.912, "600 K": 0.941}}, "minimum_thermal_conductivity": {"method": "Cahill and Pohl's formula, for comparison, with the speeds of sound from Voigt's averages of VASP's r²SCAN+rVV10 elastic constants. For those a learned potential proposed how the ions follow a strain.", "known_error": "For about 75 oxides and nitrides, the value at 300 K was a median 1.0 times the measured one, and 0.7 to 1.6 for eight in ten. Such cells' Young's moduli average about a fifth under the measured ones, so the speeds are probably a tenth low.", "longitudinal_and_transverse_speeds_km_per_s": [5.44, 3.22], "at_300_k_w_per_m_k": 0.99, "at_high_temperature_w_per_m_k": 1.1}, "thermodynamics": {"method": "Our harmonic sums over the same r²SCAN+rVV10 modes of our DFT code, at constant volume.", "known_error": "They weren't checked against measurements. They leave out anharmonicity, expansion, the glass transition and the configurational entropy.", "heat_capacity_j_per_g_k": {"100 K": 0.248, "150 K": 0.386, "200 K": 0.501, "250 K": 0.596, "300 K": 0.675, "400 K": 0.791, "500 K": 0.868, "600 K": 0.919}, "vibrational_entropy_at_300_k_j_per_k_and_mole_of_atoms": 15.2, "zero_point_energy_mev_per_atom": 95.8}, "vibrations": {"method": "Our sums over the same harmonic r²SCAN+rVV10 modes and Allen–Feldman diffusivities of our DFT code, with the cells pooled. A participation ratio is 1 where all atoms share a mode's energy equally.", "known_error": "They weren't checked against measurements. In four cells of various glasses, VASP's wavenumbers agreed within about 5 cm⁻¹ (root mean square). So small a cell describes the lowest band poorly, and overstates a localised mode's participation ratio.", "columns": ["per cent of the modes", "their mean diffusivity in mm²/s", "per cent of the conductivity at 300 K", "their mean participation ratio at Γ", "per cent of the infrared intensity at Γ, by the Born charges of every cell"], "by_wavenumber_per_cm": {"0 to 100": [6.4, 0.858, 19.5, 0.43, 0.2], "100 to 200": [12.8, 0.663, 29.4, 0.46, 0.8], "200 to 300": [14.0, 0.49, 22.1, 0.45, 3.4], "300 to 400": [12.9, 0.342, 12.7, 0.43, 6.0], "400 to 500": [10.2, 0.258, 6.7, 0.4, 7.6], "500 to 600": [6.9, 0.211, 3.1, 0.28, 5.4], "600 to 700": [7.1, 0.196, 2.4, 0.26, 7.1], "700 to 800": [7.3, 0.186, 1.8, 0.24, 9.6], "800 to 900": [5.1, 0.121, 0.7, 0.12, 9.8], "900 to 1000": [4.4, 0.098, 0.3, 0.08, 13.5], "1000 to 1100": [6.8, 0.162, 0.7, 0.15, 22.9], "1100 to 1200": [5.2, 0.267, 0.6, 0.15, 12.5], "1200 to 1300": [0.8, 0.152, 0.0, 0.05, 1.2]}}, "dielectric_response": {"method": "Perturbation theory in r²SCAN+rVV10 by our DFT code, on a shifted 2×2×2 mesh, with the ions' part from the harmonic modes at Γ. One soft mode can dominate that part in a cell, so these are medians over every cell.", "known_error": "These weren't themselves checked against measurements. In 356 oxide cells both constants were a median 2% above those of a method in VASP, whose static constant erred by about 25% against measured oxides. That one was 1.6 to 1.8 times too high for five of nine films with much La or Zr, and only 0.4 to 0.6 of the four highest measured constants, those of Nb₂O₅, SrTa₂O₆, LaLuO₃ and a bismuth borate.", "electronic_dielectric_constant": 2.33, "static_dielectric_constant": 4.95, "mean_born_charges_e": {"Al": 2.69, "Ge": 3.2, "O": -1.64, "Si": 3.19}}, "run_times": ["r²SCAN+rVV10 relaxation, perturbation theory with a field and Allen–Feldman sums in our DFT code, 6 runs (100 to 103 atoms): 426 to 679 s each on 16 vCPUs (AMD EPYC)."]}